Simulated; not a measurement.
{"formula": "Cs2PbCe2Se6", "space_group": "C2/m", "property": "effective masses", "method": {"name": "r²SCAN+rVV10 without spin–orbit coupling or phonons, as the bare bands' conductivity masses, averaged over each edge's carriers at 300 K", "program": "The DFT code and BoltzTraP2 26.3.1"}, "notes": ["A carrier's mass is the harmonic mean over directions.", "The distance to the next band is the least at one k-point, among the states within 0.1 eV of the edge.", "A density-of-states mass gives the effective density of states at 300 K, and can lie under the conductivity mass where a band isn't parabolic.", "Spin–orbit coupling on its heavy atoms can change the masses markedly.", "Values are capped at 50 mₑ. A heavier mass is only rough, and the interpolation's noise can make it far too light.", "Coordinates of k are in the reciprocal axes of the conventional cell.", "The remaining notes are on the crystal's structure and ground state.", "r²SCAN leaves the 4f electron of trivalent Ce at the Fermi level, which can make an insulator a metal. A partly filled 4f shell has several states in r²SCAN, and a calculation can end in one that is up to 0.1 eV per atom above the lowest."], "caution": "Some of these results are doubtful; see the notes after them.", "structure": {"cell": {"a": 7.406, "b": 12.883, "c": 8.688, "beta": 105.24}, "sites": [["Cs", "4g", 0, 0.1585, 0], ["Pb", "2c", 0, 0, 0.5], ["Ce", "4h", 0, 0.334, 0.5], ["Se", "4i", 0.2987, 0, 0.3121], ["Se", "8j", 0.2345, 0.1781, 0.686]], "relaxed_in": "r²SCAN+rVV10", "starting_structure": "a calculated one from the Alexandria database"}, "values": {"electron_mass_mₑ": "over 50", "electron_masses_by_direction_mₑ": {"along a": "over 50", "along b": "over 50", "normal to the ab plane": "over 50"}, "electron_density_of_states_mass_mₑ": 24, "effective_density_of_conduction_states_at_300_K_per_cm3": 2.9e+21, "conduction_bottom_at": "zone-boundary point k = (0, 0, 0.5)", "distance_to_the_next_conduction_band_eV": 0.0, "hole_mass_mₑ": 3.4, "hole_masses_by_direction_mₑ": {"along b": 2.3, "at 2° from a": 2.4, "at 2° from the normal to the ab plane": 22}, "hole_density_of_states_mass_mₑ": 6.1, "effective_density_of_valence_states_at_300_K_per_cm3": 3.8e+20, "valence_top_at": "near k = (0, 0.33, 0)", "distance_to_the_next_valence_band_eV": 0.3}, "ground_state": {"method": "r²SCAN+rVV10", "program": "dft", "energy_above_hull_meV_per_atom": 36, "magnetic_order": "none"}, "notes_on_the_results": {"notes": ["The conduction band comes within 0.02 eV of its bottom at a point near k = (0, 0.33, 0) too.", "Electrons, whose edge lies at the zone-boundary point k = (0, 0, 0.5): 57 mₑ along a, 59 along b and 7100 normal to the ab plane, with a harmonic mean of 87. Their band comes within 0.02 eV of that edge at a point near k = (0, 0.33, 0), where the gap counts as direct. Their density-of-states mass, with all bands and valleys, is 23.6 mₑ. At the edge's own wavevector, the next band lies 0.06 eV higher. Among the states within 0.1 eV of the edge, that vertical distance falls to zero.", "HSE06 puts a band edge in another valley, so the masses may differ from these.", "The conduction band may be cerium's 4f, which r²SCAN misplaces.", "The remaining notes are on the crystal's structure and ground state.", "Spin–orbit coupling narrows the gap in r²SCAN+rVV10 little, if at all. In our tests on such compounds of Pb, Bi or Po, that gap was typically 20 to 30% narrower than HSE06's, which may itself be too wide.", "Its Ce comes out tetravalent, with no moment, which is doubtful in a compound without N, O, F or Cl: in our tests Ce was trivalent in all 30 such compounds that had a gap and a measured structure, though most of their formulas ask for that. So the real crystal, if it exists, may have moments on Ce, and then a narrower gap or none, whatever the method's usual error."], "on_the_method": {"known_error": "We have no test on bands as narrow as its electrons' and holes', whose masses depend strongly on the functional, and whose real carriers often hop as small polarons."}}, "run_times": {"this_property": ["r²SCAN+rVV10 single point with band energies, 5 runs (11 atoms, 80 k-points): from 9 s (bands at 55 k-points) to 62 s (bands at 320 k-points) on 16 vCPUs (Intel Xeon), summing to 2.7 min.", "BoltzTraP2, band interpolation and Boltzmann transport (11 atoms, 16 bands, 463 irreducible k-points): 8 s on 4 vCPUs (Intel Xeon).", "Together these used 43 vCPU-minutes."]}}